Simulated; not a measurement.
{"formula": "Ba3Cu3Ga8", "space_group": "Immm", "property": "optical response and colour of a metal", "method": {"name": "r²SCAN", "program": "dft", "known_error": "In our tests on 21 metals, its reflectance near 633 nm missed the measured one by 4 percentage points in the median, but by 19 to 28 in copper, TiN and AuAl₂, and in an earlier test by 38 in VN."}, "notes": ["The spectrum is that of independent particles, without local fields or spin–orbit coupling. The free electrons' damping isn't calculated, but taken as 0.1 eV. The transitions between bands are smeared by 0.1 eV, and their lifetimes, which would smooth peaks and dips, are left out.", "A reflectance is a flat surface's at normal incidence, and the colour is that of its mirror reflection in daylight. They and ε are means over polarisations. The film is free-standing and has that mean ε, and the sunlight is AM1.5G. The sphere is far smaller than the wavelength, and a value for a range is a mean over photon energy. The dip is the lowest clear local minimum from 390 to 750 nm, and its place is only rough.", "r²SCAN puts the filled d bands of Cu too high, so any transitions from them begin too low, in a true metal by some tenths of an eV.", "The lowest plasmon is taken as the first energy at which ε₁ rises through zero with an ε₂ under 2, or under 5 if that zero is sharp. The strongest peak of energy loss can lie far higher. Over 8 eV ε₁ often grazes zero, so the plasmon can be many eV wide, and another zero could have counted. Its energy hasn't been tested against measurement."], "structure": {"cell": {"a": 4.31, "b": 11.598, "c": 12.311}, "sites": [["Ba", "2a", 0, 0, 0], ["Ba", "4i", 0, 0, 0.2945], ["Cu", "2d", 0.5, 0, 0.5], ["Cu", "4h", 0, 0.217, 0.5], ["Ga", "8l", 0, 0.3057, 0.1089], ["Ga", "8l", 0, 0.3178, 0.3251]], "relaxed_in": "r²SCAN", "starting_structure": "a calculated one from the Alexandria database"}, "values": {"unscreened_plasma_energy_of_free_electrons_eV": 3.18, "least_unscreened_plasma_energy_over_polarisations_eV": 2.96, "polarisation_of_plasmon_and_onset": "along a", "lowest_plasmon_eV": 11.41, "interband_onset_eV": null, "reflectance_percent": {"450 nm": 58, "550 nm": 55, "633 nm": 57, "650 nm": 57}, "permittivity_at_633_nm": {"ε1": -0.35, "ε2": 25}, "dip_in_reflectance": {"wavelength_nm": 720, "reflectance_percent": 54}, "interband_ε2": {"0.5 eV": 52, "0.75 eV": 39, "1 eV": 32, "1.25 eV": 29, "1.5 eV": 28, "2 eV": 24, "3 eV": 14, "5 eV": 6.1}, "plasmonic_quality_−ε1/ε2_at_633_nm": 0.01, "colour_CIELAB": {"L*": 80, "a*": 1, "b*": -2, "C*": 2}, "sunlight_absorbed_by_an_opaque_piece_percent": 42, "daylight_through_a_10_nm_film_percent": 20, "width_of_hyperbolic_range_eV": 0.0, "absorption_of_a_small_sphere_in_water_um2_per_um3": {"400 to 700 nm": 13, "700 to 1350 nm": 5.2}, "mean_interband_ε2_from_800_to_2500_nm": 34}, "ground_state": {"method": "r²SCAN", "program": "dft", "energy_above_hull_meV_per_atom": 107, "magnetic_order": "none"}, "notes_on_the_results": {"notes": ["The free electrons' plasma energy is 3.18 eV (3.3 along a, 3.0 along b and 3.2 along c). The plasmon is given for light polarised along a, where the crystal conducts best. That polarisation's ε₁ first rises through zero at 0.68 eV, but with an ε₂ of 30 that is too damped to count as a plasmon. The lowest zero that is sharp, or has little loss, is the plasmon at 11.41 eV.", "For light polarised along a, the ε₂ of the transitions between bands is already over 1 at 0.3 eV, the lowest energy that is looked at, so no onset is given. A clear window, in which it stays under 1 just above the plasmon, is looked for only where the plasmon lies under 5 eV.", "At 633 nm, by axis, ε is 7.9 + 29i along a, 2.9 + 16i along b and −12 + 30i along c. Depending on the polarisation, it reflects 56% along a, 47% along b and 68% along c, a contrast of 20 points by the unrounded values.", "The absorption of a small sphere of it in water has no strong, clear peak between 0.5 and 5 eV, but rises to 87 μm² per μm³ by 5 eV. The sphere's plasmon needs ε₁ near −3.5 and a small ε₂.", "From 0.52 eV to 2.76 eV, ε₁ is negative for one polarisation and positive for another. But to count as hyperbolic it has to be larger in size than ε₂ in both, and no such range is 0.05 eV wide. Within that stretch it comes nearest at 0.94 eV, where ε is 9.6 + 25i along a, −8.5 + 21i along b and 2.7 + 56i along c."]}, "run_times": {"this_property": ["r²SCAN single point with independent-particle optics (14 atoms, 192 k-points, 199 bands, k·p interpolation between the k-points): 7.5 min on 4 vCPUs (Intel Xeon)."]}}